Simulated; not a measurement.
{"molecule": "SiMe3Et", "what": "How ethyltrimethylsilane ionises, takes up an electron and breaks into ions, in the gas", "formula": "C5H14Si", "ligands": {"Me": "methyl", "Et": "ethyl"}, "about": "Each species is calculated as one molecule in vacuum, in its lowest form found. Molecules are chosen to fill series, and some have never been made.", "series": ["The ions of MMe3Et, in the gas", "The ions of SiEtX3, in the gas", "The ions of SiMe3X, in the gas", "The ions of SiMeₙEt, in the gas", "The ions of SiMe₄₋ₙEtₙ, in the gas", "Ions by the loss of Me from MMe3Et, in the gas", "Ions by the loss of X from SiEtX3, in the gas", "Ions by the loss of Me from SiMe3X, in the gas", "Ions by the loss of Me from SiMeₙEt, in the gas", "Ions by the loss of Et from MMe3Et, in the gas", "Ions by the loss of Et from SiEtX3, in the gas", "Ions by the loss of X from SiMe3X, in the gas", "Ions by the loss of Et from SiMeₙEt, in the gas"], "method": {"program": "PySCF 2.15.1, with density fitting. Our own code converges most of its orbitals, by direct minimisation, moves the atoms, and does some of its sums in a faster order.", "structures": "Relaxed in ωB97X-D3(BJ) and def2-TZVP (def2-SVP on C and H past 12 atoms), with core potentials beyond Kr, and with diffuse s and p functions for an anion. Differences of its forces gave the harmonic vibrations. Hirshfeld's charges and spins rest on spherical, spin-restricted Hartree–Fock atoms in their ground configurations, with fractional fillings.", "search": "A neutral's shapes, conformers and spins were searched with the learned potential OrbMol-v2, and then with DFT. Each ion was relaxed in its likely spins, first in def2-SVP, from the neutral's structure, from forms that the potential proposed and, with up to 8 atoms, from stretched and bent ones. It's the lowest form that any start reached, even if its bonds changed. Other isomers weren't searched for, and may lie lower.", "energies": "Differences of single points on those structures, with all electrons and scalar relativity (X2C), in x2c-TZVPPall with diffuse s, p and d functions (on H, x2c-TZVPall with a diffuse s). Each electronic state is the lowest found in ωB97X-D3(BJ), and the other methods start from it. Open shells are unrestricted, and so is a singlet where that was found to lower it. The main method is ωB97M-V, whose VV10 term is added after convergence, and B2GP-PLYP is a double hybrid. Each species has the spin that is lowest in ωB97M-V, unless all three other functionals put another lower. PBE0, and r²SCAN more so, tend to spread a hole or an extra electron too widely, which makes such ions too stable. An anion counts only if it holds its electron, in ωB97M-V and at its own structure, since the energy of one that doesn't depends on the basis.", "CCSD(T)": "On BHandHLYP's determinant of the same state, in x2c-QZVPPall with diffuse s to f functions (on H, x2c-TZVPPall with diffuse s and p). The empty orbitals are cut to the natural ones with fillings over about 10⁻⁴, and MP2 adds the rest. The valence is correlated, with the outer core of groups 1 to 12 and the filled d shell of groups 13 and 14. It isn't extrapolated to a complete basis.", "shared_terms": "Every method's value includes the same spin–orbit shift, from two-component X2C with Boettger's screening, in a split-valence basis, with 30% exact and 70% non-collinear Slater exchange, whose spin part is scaled where a transition metal's spin would otherwise change. In tests that scaling itself lowered a state by up to 0.14 eV (2% of an ionisation energy), and which states had it isn't recorded. The shift can also miss much of a degenerate level's lowering, which matters most in small radicals of heavy metals. Adiabatic values and thresholds are for 0 K, with the same unscaled zero-point energies. Vertical ones have none. An affinity is positive where the anion lies below the neutral.", "neutrals_whose_search_was_refined_in_PBE0-D3(BJ)_in_dft": ["SiMe3Et", "SiMe2Et", "CH3", "SiMe3", "C2H5"]}, "checks_against_measurements": ["On 58 measured vertical ionisation energies of main-group molecules (all closed-shell, and mostly halides, hydrides and organics), ωB97M-V is off by a mean of 0.14 eV (1.3%), which passes the limit of 3% that was set beforehand, as do its trends. It had no case like this one, so this counts as unchecked.", "On 34 measured adiabatic ionisation energies of main-group molecules (mostly small hydrides, halides and alkyls, and none of Ga, In, Sn or Zn), ωB97M-V is off by a mean of 0.16 eV (1.6%), which passes the limit of 3% that was set beforehand, as do its trends. It had no case like this one, so this counts as unchecked.", "On 16 measured thresholds of dissociative ionisation (of halomethanes, three hydrides and three carbonyls), ωB97M-V is off by a mean of 0.25 eV (2.1%), which passes the limit of 3% that was set beforehand, as do its trends. It had no case like this one, so this counts as unchecked.", "Vertical affinities and the other thresholds have no check of their own."], "check_of_the_search": "120 of these molecules, of up to 25 atoms, were drawn at random and calculated again from other starts, with twice the search. Of 63 main-group ones, 59 kept their ionisation energies and adiabatic affinity within 0.05 eV (about 0.5% of an ionisation energy), and in 1 a value changed by over 0.2 eV or only one search found the ion. Of 57 with a transition metal, 54 kept their ionisation energies and adiabatic affinity within 0.05 eV (about 0.5% of an ionisation energy), and in none a value changed by over 0.2 eV or only one search found the ion.", "check_in_a_second_code": "Psi4 1.11 repeated ωB97M-V's single points for 56 small molecules drawn at random, from its own first guess and with no search for the electronic state. Of 99 adiabatic ionisation energies and affinities, 88 agree within 0.02 eV (about 0.2% of an ionisation energy, or 1% of an affinity), and 9 differ by over 0.1 eV. In 8 of those Psi4's total energies are the higher, as they would be if it stopped in a higher state. The median difference is 0.3 meV. ", "ionisation": {"vertical_ionisation_energy": {"eV": {"ωB97M-V": 9.93, "PBE0-D3(BJ)": 9.67, "r²SCAN-D4": 9.5, "B2GP-PLYP-D3(BJ)": 9.91, "CCSD(T)": 10.06}, "agreement": "They agree on its sign, and span 0.56 eV (6% of ωB97M-V's).", "of_which_eV": {"spin–orbit": 0.0}}, "adiabatic_ionisation_energy": {"eV": {"ωB97M-V": 8.8, "PBE0-D3(BJ)": 8.63, "r²SCAN-D4": 8.52, "B2GP-PLYP-D3(BJ)": 8.78, "CCSD(T)": 8.93}, "agreement": "They agree on its sign, and span 0.41 eV (5% of ωB97M-V's).", "of_which_eV": {"zero-point": -0.08, "spin–orbit": 0.0}}, "the_ion's_relaxation_from_the_neutral's_structure_in_ωB97M-V_eV": -1.05, "the_orbital_that_is_emptied_in_ωB97M-V": {"percent_on": {"C 2p": 64, "H 1s": 16, "Si 3p": 15}, "rms_radius_Å": 1.9, "without_that_electron_it_is_a": "doublet"}}, "attachment": {"notes": ["At the neutral's structure, SiMe3Et⁻ isn't bound in these calculations, so no vertical affinity is given.", "No form of SiMe3Et⁻ was found that holds its electron and lies less than 1 eV above SiMe3Et, in ωB97X-D3(BJ) and without zero-point energy."]}, "breaking": {"a_threshold_is": "The least energy that an electron has to bring, for two parts at rest in their lowest forms. An ion can appear later than that, since no barrier or rate of breaking is calculated, and attachment happens only at the molecule's resonances, which aren't calculated either. A negative threshold means that the step gives out energy. To break a bond into neutrals or an ion pair, an electron usually has to excite the molecule first, which can take several eV more than the energy given. Only the breaks that are listed were calculated, and another, such as one within a ligand or the loss of H2 or HX, may need less.", "breaks": [{"parts": [{"species": "SiMe2Et", "name": "ethyldimethylsilicon", "spins": {"SiMe2Et": "doublet", "SiMe2Et⁺": "singlet", "SiMe2Et⁻": "singlet"}, "in_ωB97M-V_eV": {"adiabatic ionisation energy": 5.97, "adiabatic electron affinity": 0.98}}, {"species": "CH3", "name": "methyl radical", "spins": {"CH3": "doublet", "CH3⁺": "singlet", "CH3⁻": "singlet"}, "in_ωB97M-V_eV": {"adiabatic ionisation energy": 9.74, "adiabatic electron affinity": 0.05}}], "thresholds": [{"bond dissociation energy at 0 K": "SiMe3Et → SiMe2Et + CH3", "eV": {"ωB97M-V": 4.02, "PBE0-D3(BJ)": 3.78, "r²SCAN-D4": 3.62, "B2GP-PLYP-D3(BJ)": 3.85, "CCSD(T)": 3.93}, "agreement": "They agree on its sign, and span 0.40 eV (10% of ωB97M-V's).", "of_which_eV": {"zero-point": -0.22, "spin–orbit": 0.0}}, {"dissociative ionisation": "e⁻ + SiMe3Et → SiMe2Et⁺ + CH3 + 2 e⁻", "eV": {"ωB97M-V": 10.0, "PBE0-D3(BJ)": 9.94, "r²SCAN-D4": 9.83, "B2GP-PLYP-D3(BJ)": 9.93, "CCSD(T)": 10.11}, "agreement": "They agree on its sign, and span 0.28 eV (3% of ωB97M-V's).", "of_which_eV": {"zero-point": -0.23, "spin–orbit": 0.0}, "dissociation_energy_of_SiMe3Et⁺_into_these_in_ωB97M-V_eV": 1.2}, {"dissociative ionisation": "e⁻ + SiMe3Et → SiMe2Et + CH3⁺ + 2 e⁻", "eV": {"ωB97M-V": 13.76, "PBE0-D3(BJ)": 13.77, "r²SCAN-D4": 13.77, "B2GP-PLYP-D3(BJ)": 13.62, "CCSD(T)": 13.74}, "agreement": "They agree on its sign, and span 0.15 eV (1% of ωB97M-V's).", "of_which_eV": {"zero-point": -0.17, "spin–orbit": 0.0}, "dissociation_energy_of_SiMe3Et⁺_into_these_in_ωB97M-V_eV": 4.96}, {"dissociative attachment": "e⁻ + SiMe3Et → SiMe2Et⁻ + CH3", "eV": {"ωB97M-V": 3.05, "PBE0-D3(BJ)": 3.02, "r²SCAN-D4": 2.87, "B2GP-PLYP-D3(BJ)": 3.02, "CCSD(T)": 2.96}, "agreement": "They agree on its sign, and span 0.18 eV (6% of ωB97M-V's).", "of_which_eV": {"zero-point": -0.28, "spin–orbit": 0.0}}, {"dissociative attachment": "e⁻ + SiMe3Et → SiMe2Et + CH3⁻", "eV": {"ωB97M-V": 3.97, "PBE0-D3(BJ)": 3.86, "r²SCAN-D4": 3.75, "B2GP-PLYP-D3(BJ)": 3.9, "CCSD(T)": 3.88}, "agreement": "They agree on its sign, and span 0.22 eV (6% of ωB97M-V's).", "of_which_eV": {"zero-point": -0.25, "spin–orbit": 0.0}}, {"ion pair": "e⁻ + SiMe3Et → SiMe2Et⁺ + CH3⁻ + e⁻", "eV": {"ωB97M-V": 9.94, "PBE0-D3(BJ)": 10.01, "r²SCAN-D4": 9.96, "B2GP-PLYP-D3(BJ)": 9.98, "CCSD(T)": 10.06}, "agreement": "They agree on its sign, and span 0.12 eV (1% of ωB97M-V's).", "of_which_eV": {"zero-point": -0.26, "spin–orbit": 0.0}}]}, {"parts": [{"species": "SiMe3", "name": "trimethylsilyl radical", "spins": {"SiMe3": "doublet", "SiMe3⁺": "singlet", "SiMe3⁻": "singlet"}, "in_ωB97M-V_eV": {"adiabatic ionisation energy": 6.05, "adiabatic electron affinity": 0.92}}, {"species": "C2H5", "name": "ethyl radical", "spins": {"C2H5": "doublet", "C2H5⁺": "singlet", "C2H5⁻": "singlet"}, "in_ωB97M-V_eV": {"adiabatic ionisation energy": 7.99, "adiabatic electron affinity": -0.24}}], "thresholds": [{"bond dissociation energy at 0 K": "SiMe3Et → SiMe3 + C2H5", "eV": {"ωB97M-V": 3.83, "PBE0-D3(BJ)": 3.58, "r²SCAN-D4": 3.4, "B2GP-PLYP-D3(BJ)": 3.68, "CCSD(T)": 3.78}, "agreement": "They agree on its sign, and span 0.43 eV (11% of ωB97M-V's).", "of_which_eV": {"zero-point": -0.2, "spin–orbit": 0.0}}, {"dissociative ionisation": "e⁻ + SiMe3Et → SiMe3⁺ + C2H5 + 2 e⁻", "eV": {"ωB97M-V": 9.88, "PBE0-D3(BJ)": 9.81, "r²SCAN-D4": 9.7, "B2GP-PLYP-D3(BJ)": 9.84, "CCSD(T)": 10.03}, "agreement": "They agree on its sign, and span 0.33 eV (3% of ωB97M-V's).", "of_which_eV": {"zero-point": -0.22, "spin–orbit": 0.0}, "dissociation_energy_of_SiMe3Et⁺_into_these_in_ωB97M-V_eV": 1.08}, {"dissociative ionisation": "e⁻ + SiMe3Et → SiMe3 + C2H5⁺ + 2 e⁻", "eV": {"ωB97M-V": 11.83, "PBE0-D3(BJ)": 11.74, "r²SCAN-D4": 11.69, "B2GP-PLYP-D3(BJ)": 11.77, "CCSD(T)": 11.87}, "agreement": "They agree on its sign, and span 0.18 eV (2% of ωB97M-V's).", "of_which_eV": {"zero-point": -0.16, "spin–orbit": 0.0}, "dissociation_energy_of_SiMe3Et⁺_into_these_in_ωB97M-V_eV": 3.03}, {"dissociative attachment": "e⁻ + SiMe3Et → SiMe3⁻ + C2H5", "eV": {"ωB97M-V": 2.91, "PBE0-D3(BJ)": 2.86, "r²SCAN-D4": 2.72, "B2GP-PLYP-D3(BJ)": 2.91, "CCSD(T)": 2.86}, "agreement": "They agree on its sign, and span 0.19 eV (7% of ωB97M-V's).", "of_which_eV": {"zero-point": -0.26, "spin–orbit": 0.0}}, {"dissociative attachment": "e⁻ + SiMe3Et → SiMe3 + C2H5⁻", "eV": {"ωB97M-V": 4.08, "PBE0-D3(BJ)": 3.96, "r²SCAN-D4": 3.84, "B2GP-PLYP-D3(BJ)": 4.02, "CCSD(T)": 4.0}, "agreement": "They agree on its sign, and span 0.24 eV (6% of ωB97M-V's).", "of_which_eV": {"zero-point": -0.24, "spin–orbit": 0.0}}, {"ion pair": "e⁻ + SiMe3Et → SiMe3⁺ + C2H5⁻ + e⁻", "eV": {"ωB97M-V": 10.12, "PBE0-D3(BJ)": 10.2, "r²SCAN-D4": 10.14, "B2GP-PLYP-D3(BJ)": 10.18, "CCSD(T)": 10.26}, "agreement": "They agree on its sign, and span 0.14 eV (1% of ωB97M-V's).", "of_which_eV": {"zero-point": -0.26, "spin–orbit": 0.0}}]}], "notes": ["In ωB97M-V the lowest dissociative ionisation here is e⁻ + SiMe3Et → SiMe3⁺ + C2H5 + 2 e⁻, at 9.88 eV. It's the lowest in the other methods too.", "In ωB97M-V the lowest dissociative attachment here is e⁻ + SiMe3Et → SiMe3⁻ + C2H5, at 2.91 eV. It's the lowest in the other methods too."]}, "structures": [{"species": "SiMe3Et", "spin": "singlet", "in_ωB97X-D3(BJ)": {"parts": [{"part": "Si", "count": 1, "Hirshfeld_charge_e": 0.38}, {"part": "Me", "count": 3, "distances_Å": {"Si–C": 1.876}, "Hirshfeld_charge_e": -0.1}, {"part": "Et", "count": 1, "distances_Å": {"Si–C": 1.88}, "Hirshfeld_charge_e": -0.09}], "angles_degrees": {"C–Si–C": [109, 110]}, "zero_point_energy_eV": 4.824, "atoms_Å": "Si 0.000 0.000 0.000; C 1.333 -1.227 -0.486; H 2.280 -0.710 -0.710; H 1.526 -1.946 0.327; H 1.046 -1.800 -1.382; C 0.564 0.975 1.499; H 1.493 1.529 1.287; H 0.757 0.309 2.356; H -0.201 1.707 1.807; C -0.311 1.174 -1.429; H -0.620 0.631 -2.337; H -1.105 1.898 -1.183; H 0.599 1.744 -1.675; C -2.155 -1.760 -0.721; C -1.584 -0.918 0.426; H -1.436 -2.528 -1.052; H -3.082 -2.282 -0.433; H -2.390 -1.136 -1.599; H -2.331 -0.176 0.761; H -1.384 -1.557 1.304"}}, {"species": "SiMe3Et⁺", "spin": "doublet", "⟨S²⟩_in_ωB97M-V": 0.75, "starts_relaxed": {"by the learned potential": 24, "by DFT": 2}, "in_ωB97X-D3(BJ)": {"parts": [{"part": "Si", "count": 1, "Hirshfeld_charge_e": 0.51, "Hirshfeld_spin": 0.18}, {"part": "Me", "count": 3, "distances_Å": {"Si–C": 1.84}, "Hirshfeld_charge_e": 0.03, "Hirshfeld_spin": 0.04}, {"part": "Et", "count": 1, "distances_Å": {"Si–C": 2.221}, "Hirshfeld_charge_e": 0.39, "Hirshfeld_spin": 0.7}], "angles_degrees": {"C–Si–C": [100, 101, 117]}, "zero_point_energy_eV": 4.744, "atoms_Å": "Si 0.000 0.000 0.000; C 1.116 -1.404 -0.414; H 2.118 -0.974 -0.598; H 1.215 -2.121 0.413; H 0.810 -1.933 -1.328; C 0.302 0.848 1.604; H 1.232 1.436 1.497; H 0.454 0.139 2.432; H -0.503 1.550 1.866; C -0.573 1.053 -1.396; H -0.826 0.468 -2.292; H -1.423 1.694 -1.120; H 0.268 1.721 -1.662; C -2.355 -1.855 -0.668; C -1.873 -1.083 0.499; H -1.659 -2.645 -0.985; H -3.283 -2.373 -0.336; H -2.644 -1.222 -1.519; H -2.415 -0.168 0.783; H -1.412 -1.629 1.336"}}], "run_times": ["ωB97X-D3(BJ) relaxations of a neutral species, with its vibrations, and its single points in four functionals and with spin–orbit coupling, and its ions at that structure, its Hartree–Fock orbitals and its dipole in small fields, in PySCF (20 atoms): 502 s on 8 vCPUs (AMD EPYC).", "CCSD(T) in a quadruple-zeta basis, in PySCF, 3 runs (20 atoms): 369 to 2,128 s each on 16 vCPUs (AMD EPYC).", "search over the ions' shapes, conformers and spins, with the learned potential OrbMol-v2, 5 runs (4 to 20 atoms): 24 to 86 s each on 4 vCPUs (AMD EPYC).", "ωB97X-D3(BJ) relaxations of a cation, with its vibrations, and its single points in four functionals and with spin–orbit coupling, in PySCF (20 atoms): 500 s on 8 vCPUs (AMD EPYC).", "ωB97X-D3(BJ) relaxations of an anion, in PySCF (20 atoms): 131 s on 8 vCPUs (AMD EPYC).", "ωB97X-D3(BJ) relaxations of a neutral species, with its vibrations, and its single points in four functionals and with spin–orbit coupling, and its ions at that structure, its Hartree–Fock orbitals and its dipole in small fields, in PySCF, 4 runs (4 to 16 atoms): 35 to 707 s each on 4 vCPUs (AMD EPYC).", "CCSD(T) in a quadruple-zeta basis, in PySCF, 9 runs (13 to 16 atoms): 74 to 1,182 s each on 8 vCPUs (AMD EPYC, Intel Xeon).", "ωB97X-D3(BJ) relaxations of a cation, with its vibrations, and its single points in four functionals and with spin–orbit coupling, in PySCF, 4 runs (4 to 16 atoms): 17 to 300 s each on 4 vCPUs (AMD EPYC, Intel Xeon).", "ωB97X-D3(BJ) relaxations of an anion, with its vibrations, and its single points in four functionals and with spin–orbit coupling, in PySCF, 4 runs (4 to 16 atoms): 29 to 448 s each on 4 vCPUs (AMD EPYC, Intel Xeon).", "CCSD(T) in a quadruple-zeta basis, in PySCF, 6 runs (4 to 7 atoms): 9 to 39 s each on 4 vCPUs (AMD EPYC)."]}